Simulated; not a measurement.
{"formula": "LiCl", "space_group": "Fm-3m", "property": "the optical frequencies, with the atoms that move in each", "method": {"name": "lattice dynamics at Γ, starting from the crystal as relaxed in r²SCANh", "program": "our DFT code", "run_in": "r²SCANh", "as_run": ["Our DFT code calculated the vibrations at Γ by perturbation theory in r²SCANh, for the relaxed crystal."], "in_general": "The harmonic frequencies at the zone centre of the primitive cell are calculated in the ground state's own method and magnetic order, for a metal or an insulator. They leave out the longitudinal shift, anharmonicity and the rest of the zone, so they can't show that a crystal is stable. Against 15 or more crystals' measurements, r²SCAN's and HSE06's highest frequency was typically 2 or 3% off, more if soft. Our DFT code gives the force constants, or VASP the forces on displaced atoms, from which our own scripts take them. The scripts impose the crystal's symmetry and the acoustic sum rule, and find the modes."}, "notes": ["Our DFT code calculated the vibrations at Γ by perturbation theory in r²SCANh, for the relaxed crystal."], "values": {"lowest_optical_vibration_at_Γ_in_cm⁻¹": 192, "highest_vibration_at_Γ_without_the_longitudinal_shift_in_cm⁻¹": 192}, "structure": {"cell": {"a": 5.108}, "sites": [["Li", "4a", 0, 0, 0], ["Cl", "4b", 0.5, 0.5, 0.5]], "relaxed_in": "r²SCANh", "starting_structure": "a measured one from the Crystallography Open Database"}, "notes_on_the_results": {"notes": ["Optical vibrations at Γ in cm⁻¹: 192 (×3). Its kinetic energy is 84% Li and 16% Cl. In a polar crystal these are the transverse frequencies.", "Each element's frequency in cm⁻¹, if one of its atoms moved in every primitive cell, all in step, with the other atoms held, as a root mean square over sites and directions: Li 175 and Cl 78. That leaves out the forces between an atom and its own copies, the nearest 3.6 Å away, so an atom that moved alone could be far faster. The root mean square of all the frequencies at Γ, with the three acoustic ones as zero, is 136 cm⁻¹."]}, "run_times": {"this_calculation": ["Our DFT code, r²SCANh DFPT Γ-point phonons with their ground state (2 atoms, 7×7×7 k-mesh): 12 s on 16 vCPUs (Intel Xeon)."]}}